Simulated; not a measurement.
{"formula": "WPd9Zn2", "space_group": "P4/mmm", "property": "electric field gradients and quadrupole couplings", "method": {"name": "r²SCAN", "program": "our DFT code", "known_error": "In our tests on 74 crystals, 83 quadrupole couplings of various elements lay typically 10% from the measured ones, and within 25% four times in five, though small ones can be far off."}, "notes": ["The gradients are for atoms at rest. Vzz is the tensor's principal value of largest size. A coupling is the size of eQVzz/h, for the isotope's tabulated quadrupole moment Q (Stone, IAEA, INDC(NDS)-0833, 2021). A site's number counts its element's sites in the structure's order.", "Spin–orbit coupling is left out, which can move the gradients at and beside W. In our tests it moved some heavy elements' by next to nothing, and Bi's in Bi₂Se₃ by over half.", "We haven't compared a gradient at W with measurement, so the known error doesn't cover it."], "caution": "Some of these results are doubtful; see the notes after them.", "values": {"sites": {"W": {"Vzz_1e21_V_per_m2": 1.93, "asymmetry": 0.0}, "Pd1": {"Vzz_1e21_V_per_m2": -7.81, "asymmetry": 0.0, "isotope": "105Pd", "quadrupole_coupling_size_MHz": 125, "highest_NQR_line_MHz": 37.4}, "Pd2": {"Vzz_1e21_V_per_m2": 2.24, "asymmetry": 0.3, "isotope": "105Pd", "quadrupole_coupling_size_MHz": 35.8, "highest_NQR_line_MHz": 10.5}, "Pd3": {"Vzz_1e21_V_per_m2": -3.18, "asymmetry": 0.0, "isotope": "105Pd", "quadrupole_coupling_size_MHz": 50.7, "highest_NQR_line_MHz": 15.2}, "Pd4": {"Vzz_1e21_V_per_m2": -7.22, "asymmetry": 0.23, "isotope": "105Pd", "quadrupole_coupling_size_MHz": 115, "highest_NQR_line_MHz": 34.2}, "Zn": {"Vzz_1e21_V_per_m2": 0.43, "asymmetry": 0.0, "Vzz_axis": "along c", "isotope": "67Zn", "quadrupole_coupling_size_MHz": 1.27, "highest_NQR_line_MHz": 0.381}}}, "structure": {"cell": {"a": 3.879, "c": 11.692}, "sites": [["W", "1a", 0, 0, 0], ["Pd", "1c", 0.5, 0.5, 0], ["Pd", "2e", 0, 0.5, 0.5], ["Pd", "2h", 0.5, 0.5, 0.3303], ["Pd", "4i", 0, 0.5, 0.1618], ["Zn", "2g", 0, 0, 0.3405]], "relaxed_in": "r²SCAN", "starting_structure": "a calculated one from the Alexandria database"}, "ground_state": {"method": "r²SCAN", "program": "our DFT code", "energy_above_hull_meV_per_atom": 35, "magnetic_order": "none"}, "notes_on_the_results": {"notes": ["At Zn, a coarser mesh of k-points changes the gradient by 7%.", "The gradient at Pd1, Pd2, Pd3 and Pd4 is what is left of large parts that cancel. In our repeats of gradients over 0.3 × 10²¹ V/m² that passed our other checks, our DFT code's and VASP's sizes differed by over a quarter at 3 of 36 sites of Pd and 12 of 55 of Pt.", "At W, Pd1, Pd2, Pd3 and Pd4, a coarser mesh of k-points may change the gradient by up to a quarter, or by 0.04 × 10²¹ V/m² where it is small."]}, "run_times": {"this_property": ["Our DFT code, r²SCAN single point with electric field gradients (12 atoms, 1,024 k-points): 13 s on 16 vCPUs (AMD EPYC).", "Our DFT code, r²SCAN single point with electric field gradients (12 atoms, 486 k-points): 22 s on 4 vCPUs (AMD EPYC).", "Together these used 4.9 vCPU-minutes."]}}